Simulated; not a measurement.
{"formula": "Cs2KMoF6", "space_group": "Fm-3m", "property": "electronic permittivity and Born charges", "method": {"name": "HSE06 perturbation theory, with the ions held, on the structure from r²SCAN+U (U = 2.7 eV on Mo), in its magnetic order", "program": "dft", "known_error": "In our tests of HSE06 on 15 magnetic insulators, beside four in which it gave no value or didn't finish, the electronic permittivity was typically 6% from the measured one, and no crystal's mean error was much over 10%, except in two compounds of Eu, whose values were 20 and 51% too high, but no tested crystal had a moment on a 4d or 5d metal."}, "notes": ["The indices and the reflectance, at normal incidence, hold well below the gap and above the vibrations, and the polarisability is by Clausius and Mossotti's relation.", "Tensors have x along a and y in the plane of a and b, and a Born tensor is that of the atom at its site's listed position, with a row for each direction of the field.", "The structure's stability wasn't tested in HSE06.", "The remaining notes are on the crystal's structure and ground state.", "The gap in r²SCAN+U may be too narrow, but a U on Mo or W can also open a gap in a crystal that is really a metal.", "r²SCAN+U can choose the wrong magnetic order, or give one to a crystal that really has none."], "caution": "The crystal's structure or ground state is in some doubt; see the notes after the results.", "structure": {"cell": {"a": 9.219}, "sites": [["Cs", "8c", 0.25, 0.25, 0.25], ["K", "4a", 0, 0, 0], ["Mo", "4b", 0.5, 0.5, 0.5], ["F", "24e", 0.2758, 0, 0]], "relaxed_in": "r²SCAN+U (U = 2.7 eV on Mo)", "starting_structure": "a calculated one from the Materials Project"}, "values": {"electronic_permittivity": 2.24, "refractive_index": 1.5, "principal_refractive_indices": [1.496, 1.496, 1.496], "birefringence": 0.0, "reflectance_below_the_gap": 0.039, "electronic_polarisability_Å3_per_formula_unit": 13.7, "electronic_permittivity_tensor": [[2.24, 0, 0], [0, 2.24, 0], [0, 0, 2.24]], "born_charges_e": [{"site": "Cs", "mean": 1.33}, {"site": "K", "mean": 1.31}, {"site": "Mo", "mean": 2.97}, {"site": "F", "mean": -1.16, "tensor": [[-1.78, 0, 0], [0, -0.84, 0], [0, 0, -0.84]]}]}, "ground_state": {"method": "r²SCAN+U", "program": "dft", "energy_above_hull_meV_per_atom": 0, "magnetic_order": "ferromagnetic", "kind_of_order_is_decided_in_this_method": false}, "notes_on_the_results": {"notes": ["The remaining notes are on the crystal's structure and ground state.", "The magnetic order is undecided, since the lowest states are too close to rank with confidence.", "The gap depends on the order: in r²SCAN+U and on the same k-points, another state, with opposed spins and no net moment, has a gap that is 0.09 eV wider."]}, "run_times": {"this_property": ["HSE06 single point (10 atoms, 16 k-points, spin-polarised): 10 s on 16 vCPUs (AMD EPYC).", "HSE06 DFPT permittivity and Born charges with their ground state (10 atoms, 16 k-points, further k-points of its own for the field's response, spin-polarised): 85 s on 16 vCPUs (AMD EPYC).", "Together these used 25 vCPU-minutes."]}}